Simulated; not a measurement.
{"series": "A free film of monoclinic (P2₁/c) ZrO2 with (-111) faces, 6 layers of cations thick, at its crystal's own lattice, bare, doped with 1 × (2 Al for Zr and 1 O vacancy) in the cell", "what_changes": "the cell, in which a larger one dilutes the dopants", "about": "These values are gathered from the members' own records, and the series may have further members that aren't given here. A pair of members is compared in the methods that have both. The methods disagree on it if two put it in opposite orders, each by more than any stated margin, and it's otherwise too close to tell if one is within that margin. Signs are counted likewise. A percentage is null where the mean size is within the margin. Agreement between methods doesn't show that they're right.", "quantities": [{"quantity": "the segregation energy from the middle to the top layer, in eV for each atom of the first-named dopant", "methods_and_checks": ["Single points, in VASP unless another code is named, on r²SCAN+rVV10 structures that the learned potential PET-MAD searched, at 0 K with static nuclei. One-shot HSE06 is HSE06's energy and levels on r²SCAN+rVV10's orbitals, without self-consistency. Each member is in the lowest form that was found to keep its phase and its dopants' depth, and their sites in those needn't be alike. r²SCAN+rVV10's segregation energies, against 4 estimated from annealed surfaces (Y in ZrO2 and Al2O3, Ca in MgO and Mg in Al2O3): 143% off on average (our mark is 50%), and 3 are too large in size; 4 of 4 have the right sign. This missed our marks. Their trends across dopants, and the solution energies, are unchecked. A search with twice the effort, from another seed, found a lower form, by over 0.05 eV a cell, in 3 of 35 of the dopants' depths that keep their phase. The largest gain was 1.05 eV a cell, or 70% of their mean solution energy."], "members": [{"member": "1×1", "note": "Its record lists doubts.", "r²SCAN+rVV10": -0.672, "r²SCAN": -0.614, "PBEsol": -0.568, "LDA": -0.596, "one-shot HSE06": -0.561}, {"member": "2×1", "r²SCAN+rVV10": -1.002, "r²SCAN": -0.882, "PBEsol": -0.848, "LDA": -0.948, "one-shot HSE06": -0.788}], "agreement": {"margin": 0.03, "all methods": {"on_each_member's_sign": {"agree": 2, "disagree": 0}, "on_each_pair's_order": {"agree": 1, "disagree": 0}}, "r²SCAN against r²SCAN+rVV10": {"on_each_member's_sign": {"agree": 2, "disagree": 0}, "on_each_pair's_order": {"agree": 1, "disagree": 0}, "mean_difference": 0.089, "mean_absolute_difference_as_percent_of_the_mean_size": 10.6, "mean_absolute_difference_in_changes_between_members_as_percent_of_their_mean_size": 18.8}, "PBEsol against r²SCAN+rVV10": {"on_each_member's_sign": {"agree": 2, "disagree": 0}, "on_each_pair's_order": {"agree": 1, "disagree": 0}, "mean_difference": 0.129, "mean_absolute_difference_as_percent_of_the_mean_size": 15.4, "mean_absolute_difference_in_changes_between_members_as_percent_of_their_mean_size": 15.2}, "LDA against r²SCAN+rVV10": {"on_each_member's_sign": {"agree": 2, "disagree": 0}, "on_each_pair's_order": {"agree": 1, "disagree": 0}, "mean_difference": 0.065, "mean_absolute_difference_as_percent_of_the_mean_size": 7.8, "mean_absolute_difference_in_changes_between_members_as_percent_of_their_mean_size": 6.7}, "one-shot HSE06 against r²SCAN+rVV10": {"on_each_member's_sign": {"agree": 2, "disagree": 0}, "on_each_pair's_order": {"agree": 1, "disagree": 0}, "mean_difference": 0.162, "mean_absolute_difference_as_percent_of_the_mean_size": 19.4, "mean_absolute_difference_in_changes_between_members_as_percent_of_their_mean_size": 31.2}}}, {"quantity": "the segregation energy from the middle to the second layer, in eV for each atom of the first-named dopant", "methods_and_checks": ["Single points, in VASP unless another code is named, on r²SCAN+rVV10 structures that the learned potential PET-MAD searched, at 0 K with static nuclei. One-shot HSE06 is HSE06's energy and levels on r²SCAN+rVV10's orbitals, without self-consistency. Each member is in the lowest form that was found to keep its phase and its dopants' depth, and their sites in those needn't be alike. r²SCAN+rVV10's segregation energies, against 4 estimated from annealed surfaces (Y in ZrO2 and Al2O3, Ca in MgO and Mg in Al2O3): 143% off on average (our mark is 50%), and 3 are too large in size; 4 of 4 have the right sign. This missed our marks. Their trends across dopants, and the solution energies, are unchecked. A search with twice the effort, from another seed, found a lower form, by over 0.05 eV a cell, in 3 of 35 of the dopants' depths that keep their phase. The largest gain was 1.05 eV a cell, or 70% of their mean solution energy."], "members": [{"member": "1×1", "note": "Its record lists doubts.", "r²SCAN+rVV10": -0.467, "r²SCAN": -0.398, "PBEsol": -0.433, "LDA": -0.526, "one-shot HSE06": -0.357}, {"member": "2×1", "r²SCAN+rVV10": -0.203, "r²SCAN": -0.171, "PBEsol": -0.239, "LDA": -0.304, "one-shot HSE06": -0.195}], "agreement": {"margin": 0.03, "all methods": {"on_each_member's_sign": {"agree": 2, "disagree": 0}, "on_each_pair's_order": {"agree": 1, "disagree": 0}}, "r²SCAN against r²SCAN+rVV10": {"on_each_member's_sign": {"agree": 2, "disagree": 0}, "on_each_pair's_order": {"agree": 1, "disagree": 0}, "mean_difference": 0.0505, "mean_absolute_difference_as_percent_of_the_mean_size": 15.1, "mean_absolute_difference_in_changes_between_members_as_percent_of_their_mean_size": 14.0}, "PBEsol against r²SCAN+rVV10": {"on_each_member's_sign": {"agree": 2, "disagree": 0}, "on_each_pair's_order": {"agree": 1, "disagree": 0}, "mean_difference": -0.001, "mean_absolute_difference_as_percent_of_the_mean_size": 10.4, "mean_absolute_difference_in_changes_between_members_as_percent_of_their_mean_size": 26.5}, "LDA against r²SCAN+rVV10": {"on_each_member's_sign": {"agree": 2, "disagree": 0}, "on_each_pair's_order": {"agree": 1, "disagree": 0}, "mean_difference": -0.08, "mean_absolute_difference_as_percent_of_the_mean_size": 23.9, "mean_absolute_difference_in_changes_between_members_as_percent_of_their_mean_size": 15.9}, "one-shot HSE06 against r²SCAN+rVV10": {"on_each_member's_sign": {"agree": 2, "disagree": 0}, "on_each_pair's_order": {"agree": 1, "disagree": 0}, "mean_difference": 0.059, "mean_absolute_difference_as_percent_of_the_mean_size": 17.6, "mean_absolute_difference_in_changes_between_members_as_percent_of_their_mean_size": 38.6}}}, {"quantity": "the segregation energy from the second to the top layer, in eV for each atom of the first-named dopant", "methods_and_checks": ["Single points, in VASP unless another code is named, on r²SCAN+rVV10 structures that the learned potential PET-MAD searched, at 0 K with static nuclei. One-shot HSE06 is HSE06's energy and levels on r²SCAN+rVV10's orbitals, without self-consistency. Each member is in the lowest form that was found to keep its phase and its dopants' depth, and their sites in those needn't be alike. r²SCAN+rVV10's segregation energies, against 4 estimated from annealed surfaces (Y in ZrO2 and Al2O3, Ca in MgO and Mg in Al2O3): 143% off on average (our mark is 50%), and 3 are too large in size; 4 of 4 have the right sign. This missed our marks. Their trends across dopants, and the solution energies, are unchecked. A search with twice the effort, from another seed, found a lower form, by over 0.05 eV a cell, in 3 of 35 of the dopants' depths that keep their phase. The largest gain was 1.05 eV a cell, or 70% of their mean solution energy."], "members": [{"member": "1×1", "note": "Its record lists doubts.", "r²SCAN+rVV10": -0.205, "r²SCAN": -0.216, "PBEsol": -0.135, "LDA": -0.071, "one-shot HSE06": -0.203}, {"member": "2×1", "r²SCAN+rVV10": -0.799, "r²SCAN": -0.711, "PBEsol": -0.609, "LDA": -0.644, "one-shot HSE06": -0.593}], "agreement": {"margin": 0.03, "all methods": {"on_each_member's_sign": {"agree": 2, "disagree": 0}, "on_each_pair's_order": {"agree": 1, "disagree": 0}}, "r²SCAN against r²SCAN+rVV10": {"on_each_member's_sign": {"agree": 2, "disagree": 0}, "on_each_pair's_order": {"agree": 1, "disagree": 0}, "mean_difference": 0.0385, "mean_absolute_difference_as_percent_of_the_mean_size": 9.9, "mean_absolute_difference_in_changes_between_members_as_percent_of_their_mean_size": 16.7}, "PBEsol against r²SCAN+rVV10": {"on_each_member's_sign": {"agree": 2, "disagree": 0}, "on_each_pair's_order": {"agree": 1, "disagree": 0}, "mean_difference": 0.13, "mean_absolute_difference_as_percent_of_the_mean_size": 25.9, "mean_absolute_difference_in_changes_between_members_as_percent_of_their_mean_size": 20.2}, "LDA against r²SCAN+rVV10": {"on_each_member's_sign": {"agree": 2, "disagree": 0}, "on_each_pair's_order": {"agree": 1, "disagree": 0}, "mean_difference": 0.145, "mean_absolute_difference_as_percent_of_the_mean_size": 28.8, "mean_absolute_difference_in_changes_between_members_as_percent_of_their_mean_size": 3.5}, "one-shot HSE06 against r²SCAN+rVV10": {"on_each_member's_sign": {"agree": 2, "disagree": 0}, "on_each_pair's_order": {"agree": 1, "disagree": 0}, "mean_difference": 0.104, "mean_absolute_difference_as_percent_of_the_mean_size": 20.7, "mean_absolute_difference_in_changes_between_members_as_percent_of_their_mean_size": 34.3}}}, {"quantity": "the solution energy in the middle, against the dopants' and the host's own compounds, in eV for each atom of the first-named dopant", "methods_and_checks": ["Single points, in VASP unless another code is named, on r²SCAN+rVV10 structures that the learned potential PET-MAD searched, at 0 K with static nuclei. One-shot HSE06 is HSE06's energy and levels on r²SCAN+rVV10's orbitals, without self-consistency. Each member is in the lowest form that was found to keep its phase and its dopants' depth, and their sites in those needn't be alike. r²SCAN+rVV10's segregation energies, against 4 estimated from annealed surfaces (Y in ZrO2 and Al2O3, Ca in MgO and Mg in Al2O3): 143% off on average (our mark is 50%), and 3 are too large in size; 4 of 4 have the right sign. This missed our marks. Their trends across dopants, and the solution energies, are unchecked. A search with twice the effort, from another seed, found a lower form, by over 0.05 eV a cell, in 3 of 35 of the dopants' depths that keep their phase. The largest gain was 1.05 eV a cell, or 70% of their mean solution energy."], "members": [{"member": "1×1", "note": "Its record lists doubts.", "r²SCAN+rVV10": 1.571, "r²SCAN": 1.484, "PBEsol": 1.445, "LDA": 1.585, "one-shot HSE06": 1.435}, {"member": "2×1", "r²SCAN+rVV10": 1.689, "r²SCAN": 1.579, "PBEsol": 1.554, "LDA": 1.773, "one-shot HSE06": 1.55}], "agreement": {"margin": 0.03, "all methods": {"on_each_member's_sign": {"agree": 2, "disagree": 0}, "on_each_pair's_order": {"agree": 1, "disagree": 0}}, "r²SCAN against r²SCAN+rVV10": {"on_each_member's_sign": {"agree": 2, "disagree": 0}, "on_each_pair's_order": {"agree": 1, "disagree": 0}, "mean_difference": -0.0985, "mean_absolute_difference_as_percent_of_the_mean_size": 6.0, "mean_absolute_difference_in_changes_between_members_as_percent_of_their_mean_size": 19.5}, "PBEsol against r²SCAN+rVV10": {"on_each_member's_sign": {"agree": 2, "disagree": 0}, "on_each_pair's_order": {"agree": 1, "disagree": 0}, "mean_difference": -0.13, "mean_absolute_difference_as_percent_of_the_mean_size": 8.0, "mean_absolute_difference_in_changes_between_members_as_percent_of_their_mean_size": 7.6}, "LDA against r²SCAN+rVV10": {"on_each_member's_sign": {"agree": 2, "disagree": 0}, "on_each_pair's_order": {"agree": 1, "disagree": 0}, "mean_difference": 0.049, "mean_absolute_difference_as_percent_of_the_mean_size": 3.0, "mean_absolute_difference_in_changes_between_members_as_percent_of_their_mean_size": 59.3}, "one-shot HSE06 against r²SCAN+rVV10": {"on_each_member's_sign": {"agree": 2, "disagree": 0}, "on_each_pair's_order": {"agree": 1, "disagree": 0}, "mean_difference": -0.137, "mean_absolute_difference_as_percent_of_the_mean_size": 8.4, "mean_absolute_difference_in_changes_between_members_as_percent_of_their_mean_size": 2.5}}}, {"quantity": "the solution energy in the top layer, against the dopants' and the host's own compounds, in eV for each atom of the first-named dopant", "methods_and_checks": ["Single points, in VASP unless another code is named, on r²SCAN+rVV10 structures that the learned potential PET-MAD searched, at 0 K with static nuclei. One-shot HSE06 is HSE06's energy and levels on r²SCAN+rVV10's orbitals, without self-consistency. Each member is in the lowest form that was found to keep its phase and its dopants' depth, and their sites in those needn't be alike. r²SCAN+rVV10's segregation energies, against 4 estimated from annealed surfaces (Y in ZrO2 and Al2O3, Ca in MgO and Mg in Al2O3): 143% off on average (our mark is 50%), and 3 are too large in size; 4 of 4 have the right sign. This missed our marks. Their trends across dopants, and the solution energies, are unchecked. A search with twice the effort, from another seed, found a lower form, by over 0.05 eV a cell, in 3 of 35 of the dopants' depths that keep their phase. The largest gain was 1.05 eV a cell, or 70% of their mean solution energy."], "members": [{"member": "1×1", "note": "Its record lists doubts.", "r²SCAN+rVV10": 0.898, "r²SCAN": 0.87, "PBEsol": 0.878, "LDA": 0.989, "one-shot HSE06": 0.874}, {"member": "2×1", "r²SCAN+rVV10": 0.687, "r²SCAN": 0.697, "PBEsol": 0.706, "LDA": 0.825, "one-shot HSE06": 0.762}], "agreement": {"margin": 0.03, "all methods": {"on_each_member's_sign": {"agree": 2, "disagree": 0}, "on_each_pair's_order": {"agree": 1, "disagree": 0}}, "r²SCAN against r²SCAN+rVV10": {"on_each_member's_sign": {"agree": 2, "disagree": 0}, "on_each_pair's_order": {"agree": 1, "disagree": 0}, "mean_difference": -0.009, "mean_absolute_difference_as_percent_of_the_mean_size": 2.4, "mean_absolute_difference_in_changes_between_members_as_percent_of_their_mean_size": 18.0}, "PBEsol against r²SCAN+rVV10": {"on_each_member's_sign": {"agree": 2, "disagree": 0}, "on_each_pair's_order": {"agree": 1, "disagree": 0}, "mean_difference": -0.0005, "mean_absolute_difference_as_percent_of_the_mean_size": 2.5, "mean_absolute_difference_in_changes_between_members_as_percent_of_their_mean_size": 18.5}, "LDA against r²SCAN+rVV10": {"on_each_member's_sign": {"agree": 2, "disagree": 0}, "on_each_pair's_order": {"agree": 1, "disagree": 0}, "mean_difference": 0.114, "mean_absolute_difference_as_percent_of_the_mean_size": 14.4, "mean_absolute_difference_in_changes_between_members_as_percent_of_their_mean_size": 22.3}, "one-shot HSE06 against r²SCAN+rVV10": {"on_each_member's_sign": {"agree": 2, "disagree": 0}, "on_each_pair's_order": {"agree": 1, "disagree": 0}, "mean_difference": 0.0255, "mean_absolute_difference_as_percent_of_the_mean_size": 6.2, "mean_absolute_difference_in_changes_between_members_as_percent_of_their_mean_size": 46.9}}}, {"quantity": "the change in the top's vacuum level over the bottom's, with the dopants in the top layer, in eV", "methods_and_checks": ["Single points, in VASP unless another code is named, on r²SCAN+rVV10 structures that the learned potential PET-MAD searched, at 0 K with static nuclei. One-shot HSE06 is HSE06's energy and levels on r²SCAN+rVV10's orbitals, without self-consistency. Each member is in the lowest form that was found to keep its phase and its dopants' depth, and their sites in those needn't be alike. It hasn't been checked against measurements. A search with twice the effort, from another seed, found a lower form, by over 0.05 eV a cell, in 3 of 35 of the dopants' depths that keep their phase. The largest gain was 1.05 eV a cell, or 70% of their mean solution energy. A doped film often has several nearly tied forms, and which is lowest can change the vacuum's step by 1 eV, or as much as its whole size."], "members": [{"member": "1×1", "note": "Its record lists doubts.", "r²SCAN+rVV10": 0.11, "r²SCAN": 0.11, "PBEsol": 0.1, "LDA": 0.09}, {"member": "2×1", "r²SCAN+rVV10": -0.39, "r²SCAN": -0.39, "PBEsol": -0.36, "LDA": -0.36}], "agreement": {"margin": 0.05, "all methods": {"on_each_member's_sign": {"agree": 2, "disagree": 0}, "on_each_pair's_order": {"agree": 1, "disagree": 0}}, "r²SCAN against r²SCAN+rVV10": {"on_each_member's_sign": {"agree": 2, "disagree": 0}, "on_each_pair's_order": {"agree": 1, "disagree": 0}, "mean_difference": 0.0, "mean_absolute_difference_as_percent_of_the_mean_size": 0.0, "mean_absolute_difference_in_changes_between_members_as_percent_of_their_mean_size": 0.0}, "PBEsol against r²SCAN+rVV10": {"on_each_member's_sign": {"agree": 2, "disagree": 0}, "on_each_pair's_order": {"agree": 1, "disagree": 0}, "mean_difference": 0.01, "mean_absolute_difference_as_percent_of_the_mean_size": 8.0, "mean_absolute_difference_in_changes_between_members_as_percent_of_their_mean_size": 8.0}, "LDA against r²SCAN+rVV10": {"on_each_member's_sign": {"agree": 2, "disagree": 0}, "on_each_pair's_order": {"agree": 1, "disagree": 0}, "mean_difference": 0.005, "mean_absolute_difference_as_percent_of_the_mean_size": 10.0, "mean_absolute_difference_in_changes_between_members_as_percent_of_their_mean_size": 10.0}}}]}